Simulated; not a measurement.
{"material": "amorphous W₅₄Ta₃₈Ir₈", "nominal_atomic_percent": {"Ir": 8.0, "Ta": 38.0, "W": 54.0}, "how_its_cells_were_made": "The learned potential PET-MAD-S 1.6 cooled 6 melts of about 100 atoms (starting temperature 3200 to 3600 K) at 25 to 85 K/ps, with its pressure corrected to DFT's, to 45% of their starting temperature, and then to 300 K in a few ps. VASP, in r²SCAN at one k-point, without spin, then relaxed each glass's atoms and volume at 0 K. So fast a quench leaves more disorder than a real glass has, and the composition may really crystallise or unmix.", "cell": "Number 2 of 6. One cell's values scatter about the glass's.", "atoms_in_the_cell": {"Ir": 8, "Ta": 38, "W": 54}, "structure": {"method": "A learned potential's quench, relaxed in r²SCAN by VASP.", "cubic_cell_side_angstrom": 11.968, "positions_angstrom": {"Ir": [[8.19, 7.34, 3.27], [7.46, 0.64, 10.86], [9.43, 5.55, 11.56], [4.51, 8.82, 5.34], [6.02, 4.25, 3.44], [0.77, 4.04, 1.5], [11.57, 11.89, 9.04], [2.88, 2.22, 1.06]], "Ta": [[6.57, 4.88, 6.57], [5.51, 6.59, 4.34], [4.69, 2.1, 2.89], [3.53, 1.79, 9.67], [10.97, 8.09, 3.08], [1.78, 1.02, 7.7], [4.69, 0.36, 7.45], [9.47, 10.24, 10.43], [0.36, 5.59, 11.13], [11.06, 2.96, 4.13], [1.1, 9.87, 1.66], [0.34, 0.96, 1.53], [2.77, 10.74, 6.05], [6.68, 6.43, 11.18], [10.66, 5.7, 1.84], [2.57, 10.65, 9.06], [9.96, 0.9, 11.67], [8.42, 8.19, 0.78], [7.19, 1.92, 1.4], [8.15, 2.84, 4.01], [3.04, 9.37, 11.83], [11.21, 8.07, 11.93], [9.48, 5.69, 4.65], [0.62, 5.42, 4.05], [9.27, 7.33, 9.8], [5.61, 9.05, 0.44], [11.45, 10.87, 3.59], [3.75, 8.52, 2.55], [0.34, 10.69, 11.09], [11.11, 1.91, 7.14], [9.7, 0.31, 5.05], [3.39, 5.19, 2.43], [6.32, 2.35, 8.68], [2.81, 4.13, 11.39], [0.9, 1.55, 10.59], [2.29, 8.28, 7.46], [1.12, 3.76, 8.75], [1.42, 7.03, 1.6]], "W": [[5.07, 11.31, 10.39], [2.55, 11.82, 3.01], [7.73, 1.16, 6.54], [10.38, 10.41, 1.09], [1.88, 2.74, 3.4], [7.86, 5.02, 1.71], [7.07, 0.23, 3.56], [7.65, 11.02, 0.92], [7.78, 3.37, 11.24], [11.17, 9.02, 8.42], [6.98, 9.22, 10.2], [5.24, 1.9, 11.57], [3.32, 1.49, 5.31], [7.22, 7.87, 5.87], [4.44, 6.5, 7.08], [9.58, 11.32, 7.53], [0.76, 0.73, 4.95], [1.25, 9.05, 4.33], [5.29, 9.51, 7.72], [5.7, 2.45, 5.6], [9.87, 9.19, 5.64], [2.77, 11.96, 11.89], [11.31, 4.74, 6.58], [4.46, 8.11, 9.76], [3.7, 4.36, 5.02], [1.45, 8.1, 10.23], [5.16, 4.83, 9.58], [0.06, 6.54, 8.63], [11.03, 3.29, 11.42], [7.88, 4.74, 9.08], [4.8, 11.4, 4.46], [8.29, 9.1, 7.92], [8.75, 10.01, 3.32], [2.76, 6.97, 4.6], [7.16, 10.58, 5.79], [7.18, 11.49, 8.58], [9.2, 1.75, 9.11], [5.93, 6.7, 1.77], [3.83, 3.46, 7.49], [1.89, 5.65, 6.71], [9.74, 3.17, 1.7], [1.35, 3.2, 5.98], [2.79, 5.93, 9.28], [6.67, 7.06, 8.41], [9.55, 0.68, 2.44], [10.41, 4.27, 9.08], [8.92, 3.48, 6.65], [11.83, 7.5, 6.03], [5.4, 4.28, 0.65], [0.09, 10.73, 6.61], [3.73, 6.69, 11.91], [4.91, 11.56, 1.57], [6.28, 9.37, 3.16], [9.38, 6.53, 7.22]]}}, "density": {"method": "The volume that VASP's r²SCAN gave after the learned potential's quench.", "known_error": "Against 31 measured amorphous metals it was 3% high on average, and its root-mean-square error in a change was 9%.", "g_per_cm3": 17.8}, "resistivity": {"method": "Calculated by the Kubo–Greenwood formula, in r²SCAN without spin, by our plane-wave PAW DFT code, at 500 eV on a shifted 3×3×3 mesh. The formula's delta function is broadened to a half-width of 0.1 eV at 1/e of its height. The conductivity is averaged over the axes. The structure is VASP's relaxed one, with no thermal motion, so the temperature enters only by the Fermi function. Spin–orbit coupling, localisation beyond the cell, and a real sample's impurities, voids and surfaces are left out.", "known_error": "It narrowly missed our bar on 93 measured amorphous metals with under 40% of Mn, Fe and Co. It was about 10% low on average, and the root-mean-square error of the logarithm was 26% (32% among films), against 53% for one constant. By a split made afterwards, the 71 that are based on transition metals give 21% against 28%, with 83% of clearly different pairs in the right order, where our bar is 85%. All ten that measure over 300 µΩ cm came out at 0.4 to 0.7 of that. Only one of the 93 held nitrogen, and none was a boride or phosphide of an early transition metal.", "cautions": ["Some of these results are doubtful; see the notes after them."], "at_300_k_microohm_cm": 169.0, "at_other_broadenings_microohm_cm": {"0.05 eV": 192.0, "0.2 eV": 152.0, "0.4 eV": 143.0}, "notes_on_the_results": {"cautions": ["In this cell, the program found no broadening at which the conductivity is level at 300 K.", "Among the checked alloys that were calculated at 100 to 200 µΩ cm, one constant did as well as this method (22%), so a small difference from another such alloy may not be real."]}}, "density_of_states": {"method": "Our sums over the same levels, in r²SCAN without spin, by our plane-wave PAW DFT code, each broadened by exp(−x²/s²) with s = 0.15 eV, and counting both spins.", "known_error": "It wasn't checked against measurements. A measured Sommerfeld coefficient is larger than the bare one, by the electrons' coupling to vibrations and spins.", "at_the_fermi_level_per_ev_and_atom": 0.71}, "run_times": ["r²SCAN ground state and Kubo–Greenwood sums in our DFT code (100 atoms): 350 s on 16 vCPUs (AMD EPYC)."]}